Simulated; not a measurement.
{"material": "Cu₃Au(111) on IrO₂(100) (rutile structure)", "family": "metal films on metallic oxides", "design": {"metal": "Cu3Au(111)", "substrate": "IrO2(100)"}, "interface": "Cu₃Au(111) on IrO₂(100) (rutile structure)", "metal_structure": "L1₂", "model": "A clean film on a clean face, at 0 K. It is strained to a common cell with at least six of its atoms to a layer, and never to a smaller one or a multiple of that, even where the two lattices match, so it usually meets the face at many different sites. The work of adhesion is the work to part them, or twice the metal's surface energy if that is less. The contact angle follows from it by the Young–Dupré equation.", "method": "r²SCAN+rVV10 with PAW at 450 eV, in the DFT code. The learned potential PET-MAD searched for the face's reconstruction and the film's placing, and DFT relaxed the lowest that it found, with the ceramic's lower half held and the film's outer layers rigid. There is no dipole correction. Each material's crystal and surface energy, and an insulator's band edges, were calculated once beforehand, and aren't among this design's timed runs.", "check_against_measurements": {"summary": "No measurement of wetting was found for these crystals, so the values are unchecked. On insulating oxides and halides, the same method's changes were 0.73 J/m² off, against 0.84 for predicting none.", "properties": {}}, "known_limit": "There is no Hubbard U, and no spin unless the metal is a magnet, so the oxide's metal ions at the cut face may be poorly described.", "warnings": ["The film is perfectly ordered, and none of its elements is let gather at a face. Its contact angle is only formal."], "work_of_adhesion_J_per_m2": 2.36, "work_to_part_J_per_m2": 2.36, "work_to_part_before_sides_relax_J_per_m2": 2.96, "work_to_part_by_PET_MAD_J_per_m2": 1.5, "given_back_as_sides_relax_J_per_m2": {"film": 0.14, "ceramic": 0.47}, "contact_angle_degrees": 63, "metal_surface_energy_J_per_m2": 1.63, "ceramic_surface_energy_mean_of_both_faces_J_per_m2": 2.69, "first_layer_above_highest_ceramic_atom_angstrom": 1.59, "first_layer_to_nearest_ceramic_atom": {"Au–O": {"least_angstrom": 2.57, "mean_angstrom": 2.71, "film_atoms": 3, "film_atoms_near_the_least": 2, "near_means_within_angstrom": 0.35}, "Au–Ir": {"least_angstrom": 2.73, "mean_angstrom": 2.82, "film_atoms": 3, "film_atoms_near_the_least": 3, "near_means_within_angstrom": 0.35}, "Cu–O": {"least_angstrom": 1.89, "mean_angstrom": 2.17, "film_atoms": 9, "film_atoms_near_the_least": 6, "near_means_within_angstrom": 0.35}, "Cu–Ir": {"least_angstrom": 2.6, "mean_angstrom": 2.74, "film_atoms": 9, "film_atoms_near_the_least": 8, "near_means_within_angstrom": 0.35}}, "in_the_top_angstrom_of_a_cell_of_the_bare_face": "1 O and 1 Ir", "area_angstrom2": 70.7, "film_principal_strains": [0.0527, -0.0645], "angle_as_laid_between_film_shortest_in_plane_bond_and_face_shortest_repeat_degrees": 0.0, "k_mesh": [5, 2, 1], "crystals": ["IrO₂ is indexed in P42/mnm, with a = 4.473 Å, c = 3.159 Å, as DFT relaxed it. It started from the Crystallography Open Database's entry 2101854, which PET-MAD relaxed first.", "Cu₃Au is indexed in Pm-3m, with a = 3.716 Å, as DFT relaxed it. It started from the Crystallography Open Database's entry 9013496, which PET-MAD relaxed first."], "structure_relaxed_by_PET_MAD": {"cell_angstrom": [[-4.473, 3.159, 0.0], [-8.946, -9.477, 0.0], [0.0, 0.0, 27.538]], "elements": ["O", "O", "O", "O", "O", "Ir", "Ir", "Ir", "Ir", "Ir", "O", "O", "O", "O", "O", "O", "O", "O", "O", "O", "Ir", "Ir", "Ir", "Ir", "Ir", "O", "O", "O", "O", "O", "O", "O", "O", "O", "O", "Ir", "Ir", "Ir", "Ir", "Ir", "O", "O", "O", "O", "O", "O", "O", "O", "O", "O", "Ir", "Ir", "Ir", "Ir", "Ir", "O", "O", "O", "O", "O", "Cu", "Cu", "Cu", "Cu", "Cu", "Cu", "Cu", "Cu", "Cu", "Au", "Au", "Au", "Cu", "Cu", "Cu", "Cu", "Cu", "Cu", "Cu", "Cu", "Cu", "Au", "Au", "Au", "Cu", "Cu", "Cu", "Cu", "Cu", "Cu", "Cu", "Cu", "Cu", "Au", "Au", "Au", "Cu", "Cu", "Cu", "Cu", "Cu", "Cu", "Cu", "Cu", "Cu", "Au", "Au", "Au"], "positions_angstrom": [[-11.896, -6.321, 5.5], [-7.423, -3.162, 5.5], [-7.423, -6.321, 5.5], [-2.95, -0.003, 5.5], [-7.423, -0.003, 5.5], [-11.215, -4.742, 6.424], [-6.742, -1.583, 6.424], [-6.742, -4.742, 6.424], [-2.269, 1.576, 6.424], [-2.269, -1.583, 6.424], [-10.27, -6.321, 7.242], [-5.797, -3.162, 7.242], [-10.27, -3.162, 7.242], [-1.324, -0.002, 7.242], [-5.797, -0.002, 7.242], [-8.022, -7.899, 7.863], [-8.022, -1.58, 7.863], [-8.022, -4.739, 7.863], [-3.548, 1.579, 7.863], [-3.548, -1.58, 7.863], [-8.946, -6.319, 8.658], [-4.473, -3.16, 8.658], [-8.946, -3.16, 8.658], [-4.473, 3.159, 8.658], [-4.473, -0.0, 8.658], [-9.802, -4.739, 9.526], [-5.329, -1.58, 9.526], [-5.329, -4.739, 9.526], [-9.802, -7.898, 9.526], [-5.329, 1.58, 9.526], [-12.068, -6.317, 10.092], [-7.603, -3.162, 10.094], [-7.6, -6.32, 10.098], [-3.128, 0.003, 10.092], [-3.132, -3.161, 10.089], [-11.166, -4.74, 10.948], [-6.703, -1.577, 10.937], [-6.694, -4.735, 10.94], [-2.218, 1.584, 10.939], [-2.222, -1.582, 10.929], [-10.229, -6.318, 11.707], [-5.767, -3.151, 11.691], [-10.251, -3.157, 11.73], [-1.289, -0.007, 11.68], [-5.76, -0.0, 11.674], [-7.98, -7.921, 12.419], [-7.989, -1.567, 12.419], [-7.98, -4.727, 12.412], [-3.497, 1.584, 12.413], [-3.49, -1.581, 12.406], [-8.907, -6.339, 13.212], [-4.436, -3.14, 13.199], [-8.915, -3.145, 13.224], [0.014, -0.011, 13.202], [-4.432, 0.007, 13.162], [-9.937, -4.756, 13.932], [-5.456, -1.547, 13.851], [-5.514, -4.706, 13.933], [-9.986, -7.897, 13.869], [-5.494, 1.536, 13.854], [-14.076, -10.68, 15.704], [-14.069, -5.355, 15.647], [-18.558, -12.689, 15.748], [-18.491, -10.046, 15.685], [-14.084, -7.853, 15.712], [-18.504, -15.106, 15.703], [-16.357, -8.979, 15.424], [-11.909, -6.745, 15.433], [-20.74, -11.045, 14.881], [-16.351, -11.683, 15.474], [-16.418, -6.284, 15.48], [-20.887, -13.559, 15.49], [-17.115, -10.372, 17.732], [-12.656, -8.243, 17.753], [-21.606, -12.47, 17.76], [-17.128, -12.976, 17.724], [-17.121, -7.697, 17.728], [-12.671, -5.606, 17.689], [-14.921, -11.886, 17.747], [-14.929, -6.605, 17.741], [-19.428, -13.981, 17.754], [-19.415, -11.341, 17.739], [-14.92, -9.256, 17.724], [-10.456, -7.135, 17.686], [-20.139, -10.072, 19.893], [-15.666, -7.966, 19.893], [-20.139, -15.337, 19.893], [-15.666, -10.598, 19.893], [-15.666, -5.333, 19.893], [-20.139, -12.705, 19.893], [-17.902, -11.652, 19.893], [-13.429, -9.546, 19.893], [-22.376, -13.758, 19.893], [-17.902, -9.019, 19.893], [-13.429, -6.913, 19.893], [-17.902, -14.284, 19.893], [-14.175, -10.774, 22.038], [-14.175, -5.509, 22.038], [-18.648, -12.88, 22.038], [-18.648, -10.248, 22.038], [-14.175, -8.141, 22.038], [-18.648, -15.513, 22.038], [-16.411, -9.194, 22.038], [-11.938, -7.088, 22.038], [-20.884, -11.301, 22.038], [-16.411, -11.827, 22.038], [-16.411, -6.562, 22.038], [-20.884, -13.933, 22.038]]}, "structure_relaxed_by_DFT": {"cell_angstrom": [[-4.473, 3.159, 0.0], [-8.946, -9.477, 0.0], [0.0, 0.0, 27.538]], "elements": ["O", "O", "O", "O", "O", "Ir", "Ir", "Ir", "Ir", "Ir", "O", "O", "O", "O", "O", "O", "O", "O", "O", "O", "Ir", "Ir", "Ir", "Ir", "Ir", "O", "O", "O", "O", "O", "O", "O", "O", "O", "O", "Ir", "Ir", "Ir", "Ir", "Ir", "O", "O", "O", "O", "O", "O", "O", "O", "O", "O", "Ir", "Ir", "Ir", "Ir", "Ir", "O", "O", "O", "O", "O", "Cu", "Cu", "Cu", "Cu", "Cu", "Cu", "Cu", "Cu", "Cu", "Au", "Au", "Au", "Cu", "Cu", "Cu", "Cu", "Cu", "Cu", "Cu", "Cu", "Cu", "Au", "Au", "Au", "Cu", "Cu", "Cu", "Cu", "Cu", "Cu", "Cu", "Cu", "Cu", "Au", "Au", "Au", "Cu", "Cu", "Cu", "Cu", "Cu", "Cu", "Cu", "Cu", "Cu", "Au", "Au", "Au"], "positions_angstrom": [[-11.896, -6.321, 5.5], [-7.423, -3.162, 5.5], [-7.423, -6.321, 5.5], [-2.95, -0.003, 5.5], [-7.423, -0.003, 5.5], [-11.215, -4.742, 6.424], [-6.742, -1.583, 6.424], [-6.742, -4.742, 6.424], [-2.269, 1.576, 6.424], [-2.269, -1.583, 6.424], [-10.27, -6.321, 7.242], [-5.797, -3.162, 7.242], [-10.27, -3.162, 7.242], [-1.324, -0.002, 7.242], [-5.797, -0.002, 7.242], [-8.022, -7.899, 7.863], [-8.022, -1.58, 7.863], [-8.022, -4.739, 7.863], [-3.548, 1.579, 7.863], [-3.548, -1.58, 7.863], [-8.946, -6.319, 8.658], [-4.473, -3.16, 8.658], [-8.946, -3.16, 8.658], [-4.473, 3.159, 8.658], [-4.473, -0.0, 8.658], [-9.802, -4.739, 9.526], [-5.329, -1.58, 9.526], [-5.329, -4.739, 9.526], [-9.802, -7.898, 9.526], [-5.329, 1.58, 9.526], [-12.057, -6.319, 10.088], [-7.594, -3.164, 10.094], [-7.589, -6.323, 10.096], [-3.119, 0.002, 10.09], [-3.122, -3.16, 10.088], [-11.165, -4.746, 10.935], [-6.705, -1.581, 10.926], [-6.695, -4.74, 10.933], [-2.22, 1.578, 10.929], [-2.225, -1.581, 10.918], [-10.224, -6.32, 11.682], [-5.766, -3.155, 11.672], [-10.248, -3.166, 11.711], [-1.278, -0.008, 11.655], [-5.762, 0.0, 11.654], [-7.967, -7.928, 12.392], [-7.979, -1.571, 12.399], [-7.962, -4.738, 12.4], [-3.489, 1.579, 12.392], [-3.481, -1.581, 12.385], [-8.89, -6.35, 13.173], [-4.427, -3.142, 13.17], [-8.902, -3.154, 13.182], [0.032, -0.02, 13.18], [-4.429, 0.0, 13.142], [-9.905, -4.771, 13.902], [-5.485, -1.558, 13.79], [-5.514, -4.706, 13.89], [-9.982, -7.909, 13.811], [-5.511, 1.537, 13.807], [-14.037, -10.679, 15.623], [-14.074, -5.301, 15.603], [-18.532, -12.664, 15.687], [-18.447, -10.042, 15.644], [-14.071, -7.818, 15.653], [-18.501, -15.096, 15.66], [-16.311, -8.964, 15.332], [-11.885, -6.73, 15.362], [-20.688, -11.047, 14.988], [-16.307, -11.677, 15.429], [-16.386, -6.26, 15.446], [-20.855, -13.565, 15.438], [-17.104, -10.381, 17.672], [-12.648, -8.252, 17.69], [-21.603, -12.466, 17.679], [-17.116, -12.981, 17.643], [-17.107, -7.706, 17.651], [-12.665, -5.602, 17.618], [-14.901, -11.889, 17.683], [-14.922, -6.603, 17.68], [-19.424, -13.973, 17.703], [-19.411, -11.341, 17.666], [-14.912, -9.263, 17.635], [-10.459, -7.124, 17.626], [-20.13, -10.067, 19.804], [-15.657, -7.961, 19.804], [-20.13, -15.333, 19.804], [-15.657, -10.594, 19.804], [-15.657, -5.329, 19.804], [-20.13, -12.7, 19.804], [-17.894, -11.647, 19.804], [-13.421, -9.541, 19.804], [-22.367, -13.753, 19.804], [-17.894, -9.014, 19.804], [-13.421, -6.908, 19.804], [-17.894, -14.28, 19.804], [-14.166, -10.77, 21.95], [-14.166, -5.504, 21.95], [-18.639, -12.876, 21.95], [-18.639, -10.243, 21.95], [-14.166, -8.137, 21.95], [-18.639, -15.508, 21.95], [-16.403, -9.19, 21.95], [-11.93, -7.084, 21.95], [-20.876, -11.296, 21.95], [-16.403, -11.822, 21.95], [-16.403, -6.557, 21.95], [-20.876, -13.929, 21.95]]}, "run_times": ["search of a film's placings with PET-MAD (108 atoms): 69 s on 16 vCPUs (Intel Xeon).", "r²SCAN+rVV10 relaxation of a slab, 5 runs (48 to 108 atoms): 85 to 577 s each on 16 vCPUs (AMD EPYC)."]}